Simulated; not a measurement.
{"title": "The residual resistivity of Ni2Si (δ phase) with vacancies on sites of Si, 3.1 for each 100 of all its sites, which is 9% of its Si sites", "composition, at.%": {"Si": 31.2, "Ni": 68.8}, "the perfect crystal": "Ni2Si (δ phase), Pnma (62)", "series": ["The residual resistivity of Ni2Si (δ phase) with vacancies on sites of Si", "The residual resistivity of Ni2Si (δ phase) with defects, about 3 for each 100 of all the crystal's sites", "The residual resistivity of silicides with vacancies on sites of Si, about 3 for each 100 of all the crystal's sites"], "method": "The Kubo–Greenwood formula, summed by our own script on the levels and velocities of plane-wave PAW DFT in VASP 6.6.1, in r²SCAN, PBEsol and LDA, all on structures that PBEsol relaxed at 400 eV on 2×2×2 k-points. Each method has one self-consistent run on each cell, on 8 other inequivalent k-points, at 400 eV, with a Gaussian smearing of 0.1 eV and the PBE PAW datasets Si and Ni. These cells have no spin, since PBEsol, begun with parallel moments, had kept none over 0.15 μB by the end of its relaxation, though its iterations can lose weak ones. A periodic cell conducts perfectly by itself, so each one's conductivity, as a mean over directions, was summed with an added scattering rate η of 0.1 to 0.5 eV (a Lorentzian's half width), and fitted to 1/(ρ + aη) + cη. The result is the cells' mean ρ, and the extrapolation is our own. The atoms are at rest, so it leaves out phonons, as well as grain boundaries, surfaces, spin–orbit coupling and localisation beyond the cell.", "structures found by": "Three supercells of different shapes each had 64 Si and 128 Ni sites. In each, 6 random Si atoms were taken out. Each cell was shaken and relaxed on the learned potential PET-MAD, and PBEsol then relaxed its atoms and its cell. The disorder is frozen in, and wasn't annealed. We didn't calculate whether the crystal would hold so much, or would hold it in this form, so a real film may instead have other defects, clusters or a second phase.", "our tests": "We compared about 680 of our results with about 3 defects for each 100 sites, in PBEsol, with the dilute limit by another method and program, which they needn't match exactly. In hosts with ample carriers, about 530 defects with no spin gave a median of 0.99 times that limit, with four fifths between 0.78 and 1.22 times, and all between 0.3 and 2.5. Another 70 weak scatterers, whose limit is under 5 µΩ·cm, gave 0.8 to 2.3 times, and 34 that were run with spin 0.2 to 1.9. In semimetals and other hosts with few carriers, 46 gave 0.1 to 3.3 times. That leaves out the cases that we call unresolved and ten whose guests lay in another place, and no larger amount was compared. The functionals share these errors, so their spread is no bound on them.", "lab check": "This method narrowly passed its lab check on crystals. r²SCAN (or PBEsol, for three with moments) was off by a factor of 1.32 on average, where our limit for passing is 1.35, against the measured residual resistivities of 21 crystals with 2 to 26% of vacancies or solutes. It gave 0.6 to 1.3 times the measured value, but 3.5 times for one nitride whose perfect crystal is unstable. It put in the right order all ten pairs that differ only in amount, and whose measured values differ by over 20%. None had interstitials or exchanged atoms, and none was of NiAl, TiN, Ru, Mo, Rh or Ir.", "doubts": ["Some of these results are doubtful; see the notes after them."], "results": {"r²SCAN": {"the residual resistivity, in µΩ·cm": 61.4, "the same from each cell alone, µΩ·cm": [65.5, 62.7, 55.9], "the same from η of 0.2 to 0.6 eV, µΩ·cm": 77.8, "the same for the perfect crystal, which should give zero, µΩ·cm": 4.4, "states at the Fermi level, per eV and atom": 0.34, "the perfect crystal's states there": 0.46}, "PBEsol": {"the residual resistivity, in µΩ·cm": 61.1, "the same from each cell alone, µΩ·cm": [65.8, 62.0, 55.4], "the same from η of 0.2 to 0.6 eV, µΩ·cm": 78.0, "the same for the perfect crystal, which should give zero, µΩ·cm": 4.8, "states at the Fermi level, per eV and atom": 0.36, "the perfect crystal's states there": 0.49}, "LDA": {"the residual resistivity, in µΩ·cm": 60.5, "the same from each cell alone, µΩ·cm": [65.7, 61.4, 54.6], "the same from η of 0.2 to 0.6 eV, µΩ·cm": 77.0, "the same for the perfect crystal, which should give zero, µΩ·cm": 4.8, "states at the Fermi level, per eV and atom": 0.35, "the perfect crystal's states there": 0.49}}, "the methods' range, as % of their mean": 1, "the resistivity over the number of defects for each 100 of all the sites, µΩ·cm": {"r²SCAN": 20, "PBEsol": 20, "LDA": 19}, "each element's rough share of the states at the Fermi level within the atoms' spheres, in r²SCAN, %": {"Si": 6, "Ni": 94}, "the relaxed cells, in PBEsol": {"density, g/cm³": 7.6, "the perfect crystal's density, g/cm³": 7.61, "swelling over the perfect crystal with as many sites, % by volume (unsure by 0.5 points or more)": -1.7, "the largest principal strain of any cell against the perfect crystal, at equal volumes, % (unsure by up to 2 points)": 0.5, "rms move of the atoms from their sites, Å": 0.07, "shortest and typical distance from an atom of the first element to the nearest of the second, Å": {"Si–Si": [2.94, 3.08], "Si–Ni": [2.23, 2.28], "Ni–Ni": [2.41, 2.5]}}, "the first cell": {"vectors, Å": [[-9.76, -3.657, -6.975], [-9.777, 3.659, 6.998], [0.007, 10.972, -6.985]], "atoms, Å": [["Si", -10.77, 0.88, 0.79], ["Si", -13.22, 11.91, -4.24], ["Si", -11.27, 2.75, 4.31], ["Si", -10.84, 4.6, 0.77], ["Si", -3.88, 2.72, -0.78], ["Si", -13.22, 4.58, 2.72], ["Si", -1.34, 2.8, -2.71], ["Si", -3.91, 6.38, -7.76], ["Si", -13.14, 8.2, -4.26], ["Si", -11.21, 10.04, -2.72], ["Si", -5.95, 0.98, -6.23], ["Si", -8.75, 2.74, -0.82], ["Si", -6.37, 2.7, -2.73], ["Si", -5.83, 0.88, 0.74], ["Si", -8.78, 13.72, -0.77], ["Si", -8.35, 11.88, -4.29], ["Si", -16.08, -0.91, -2.67], ["Si", -5.9, 4.49, -6.23], ["Si", -8.8, 6.42, -0.75], ["Si", -8.33, 4.55, -4.3], ["Si", -6.32, 6.4, -2.69], ["Si", -5.91, 4.59, 0.82], ["Si", -8.76, -0.86, -7.75], ["Si", -8.33, 4.61, 2.72], ["Si", -16.14, 2.8, -2.7], ["Si", -5.83, 8.24, -6.23], ["Si", -8.8, 10.04, -0.74], ["Si", -8.4, 8.22, -4.29], ["Si", -6.32, 10.05, -2.69], ["Si", -15.74, 4.58, -6.14], ["Si", -16.11, 6.38, -2.66], ["Si", -15.66, 8.21, -6.15], ["Si", -8.8, 6.39, -7.72], ["Si", -18.07, 8.18, -4.22], ["Si", -6.27, 6.39, -9.65], ["Si", -10.82, -2.76, -6.2], ["Si", -13.58, 10.03, -7.74], ["Si", -3.45, 11.88, -4.3], ["Si", -11.13, -0.9, -2.69], ["Si", -10.77, 8.21, 0.8], ["Si", -3.86, 6.4, -0.79], ["Si", -3.46, 4.56, -4.3], ["Si", -11.04, 2.71, -9.68], ["Si", -10.66, 0.94, -6.22], ["Si", -13.67, 2.79, -0.75], ["Si", -13.19, 0.93, -4.26], ["Si", -11.15, 2.72, -2.72], ["Si", -1.06, 8.25, -6.21], ["Si", -13.56, 6.41, -7.74], ["Si", -3.45, 8.22, -4.31], ["Si", -11.16, 6.39, -9.63], ["Si", -10.68, 4.57, -6.25], ["Si", -13.2, 4.58, -4.23], ["Si", -11.28, 6.41, -2.7], ["Si", -15.68, 0.94, 0.83], ["Si", -8.8, 10.03, -7.74], ["Si", -8.3, 8.27, -11.24], ["Si", -6.3, -0.89, -2.71], ["Ni", -10.0, 11.89, -1.43], ["Ni", -14.44, 2.78, 1.49], ["Ni", -12.43, 11.84, -2.01], ["Ni", -11.99, 2.75, 2.03], ["Ni", -10.6, 11.89, -3.91], ["Ni", -3.99, -0.9, -2.98], ["Ni", -13.04, 0.93, 0.44], ["Ni", -1.74, 10.06, -7.45], ["Ni", -10.0, 4.59, 5.55], ["Ni", -4.65, 2.74, -5.51], ["Ni", -2.64, 1.0, -2.04], ["Ni", -11.98, 6.42, 2.06], ["Ni", -10.59, 4.58, 3.07], ["Ni", -4.09, 2.75, -3.05], ["Ni", -13.09, 4.65, 0.43], ["Ni", -1.62, 2.76, -0.43], ["Ni", -10.02, 8.23, -1.47], ["Ni", -14.43, 10.05, -5.53], ["Ni", -12.45, 8.26, -1.99], ["Ni", -12.0, 10.1, -4.96], ["Ni", -10.67, 8.21, -3.99], ["Ni", -13.82, 10.05, -3.06], ["Ni", -12.92, 8.22, -6.5], ["Ni", -11.41, 10.05, -0.41], ["Ni", -5.09, 0.88, -1.49], ["Ni", -9.53, 2.77, -5.5], ["Ni", -7.55, 0.9, -1.99], ["Ni", -7.11, 2.71, -4.98], ["Ni", -5.69, 0.91, -3.94], ["Ni", -8.89, 2.68, -3.1], ["Ni", -8.24, 0.96, -6.47], ["Ni", -6.48, 2.75, -0.42], ["Ni", -14.86, 8.22, -8.41], ["Ni", -9.55, 2.75, 1.44], ["Ni", -7.56, 11.89, -2.03], ["Ni", -7.11, 2.76, 2.05], ["Ni", -5.72, 11.89, -3.92], ["Ni", -8.98, 2.75, 3.93], ["Ni", -8.13, 0.91, 0.44], ["Ni", -16.27, 10.06, -7.38], ["Ni", -5.11, 4.58, -1.44], ["Ni", -9.54, 6.43, -5.5], ["Ni", -7.56, 4.56, -2.04], ["Ni", -7.1, 6.4, -4.94], ["Ni", -5.73, 4.56, -3.92], ["Ni", -8.98, 6.39, -3.05], ["Ni", -8.18, 4.53, -6.57], ["Ni", -6.53, 6.41, -0.42], ["Ni", -14.86, 0.91, -1.41], ["Ni", -9.56, 6.35, 1.49], ["Ni", -17.31, 0.92, -2.01], ["Ni", -7.11, 6.45, 2.03], ["Ni", -15.47, 0.94, -3.88], ["Ni", -8.87, 6.47, 3.92], ["Ni", -8.16, 4.57, 0.43], ["Ni", -16.27, 2.76, -0.4], ["Ni", -5.1, 8.25, -1.42], ["Ni", -9.55, 10.02, -5.51], ["Ni", -7.57, 8.22, -2.02], ["Ni", -7.1, 10.04, -4.94], ["Ni", -5.71, 8.22, -3.92], ["Ni", -8.95, 10.05, -3.05], ["Ni", -8.11, 8.22, -6.54], ["Ni", -6.53, 10.06, -0.42], ["Ni", -14.87, 4.64, -1.43], ["Ni", -9.56, 10.11, 1.52], ["Ni", -17.32, 4.56, -1.92], ["Ni", -16.87, 6.37, -4.93], ["Ni", -15.44, 4.6, -3.89], ["Ni", -8.78, 2.68, -9.97], ["Ni", -8.26, 8.23, 0.53], ["Ni", -6.71, 2.74, -7.45], ["Ni", -14.87, 8.16, -1.43], ["Ni", -9.54, 6.41, -12.5], ["Ni", -7.53, 4.61, -8.98], ["Ni", -16.87, 10.05, -4.9], ["Ni", -15.42, 8.21, -3.89], ["Ni", -8.9, 6.4, -10.04], ["Ni", -17.93, 8.23, -6.52], ["Ni", -6.51, 6.38, -7.39], ["Ni", -9.97, 8.21, -8.46], ["Ni", -4.66, 2.75, 1.46], ["Ni", -12.41, 8.24, -9.01], ["Ni", -11.98, -0.91, -4.93], ["Ni", -10.57, 8.23, -10.9], ["Ni", -13.82, -0.91, -3.05], ["Ni", -3.32, 0.85, 0.39], ["Ni", -11.32, 9.98, -7.38], ["Ni", -9.96, 0.96, -8.47], ["Ni", -4.66, 6.37, -5.52], ["Ni", -2.66, 4.58, -2.06], ["Ni", -2.21, 6.39, -4.91], ["Ni", -10.42, 8.24, 3.03], ["Ni", -4.07, 6.39, -3.07], ["Ni", -13.06, 8.18, 0.43], ["Ni", -11.38, 2.74, -7.42], ["Ni", -9.99, 0.91, -1.46], ["Ni", -14.41, 2.76, -5.53], ["Ni", -12.42, 0.92, -2.02], ["Ni", -11.97, 2.75, -4.95], ["Ni", -10.49, 0.91, -3.96], ["Ni", -13.85, 2.75, -3.04], ["Ni", -12.98, 0.91, -6.54], ["Ni", -11.39, 2.74, -0.43], ["Ni", -9.95, 4.52, -8.47], ["Ni", -4.65, 10.05, -5.49], ["Ni", -12.41, 4.54, -9.03], ["Ni", -2.21, 10.05, -4.94], ["Ni", -10.56, 4.57, -10.9], ["Ni", -4.05, 10.05, -3.05], ["Ni", -3.32, 8.26, -6.59], ["Ni", -11.31, 6.45, -7.37], ["Ni", -10.0, 4.58, -1.44], ["Ni", -14.4, 6.39, -5.51], ["Ni", -12.42, 4.52, -2.01], ["Ni", -11.97, 6.36, -4.98], ["Ni", -10.59, 4.57, -3.92], ["Ni", -13.78, 6.4, -2.95], ["Ni", -12.98, 4.57, -6.54], ["Ni", -11.51, 6.42, -0.46], ["Ni", -5.08, 8.25, -8.46], ["Ni", -9.56, -0.96, -5.5], ["Ni", -7.53, 8.24, -9.01], ["Ni", -7.12, -0.86, -4.96], ["Ni", -15.47, 11.9, -3.89], ["Ni", -8.88, -0.84, -3.08], ["Ni", -17.94, 0.93, 0.45], ["Ni", -6.51, 10.05, -7.43]]}, "notes_on_the_results": {"doubts": ["In r²SCAN, PBEsol and LDA a higher range of η moves the value by over 20%."]}, "run_times": ["relaxations with the learned potential PET-MAD, and not DFT, 4 runs (186 to 192 atoms): 46 to 111 s each on 4 vCPUs (AMD EPYC).", "PBEsol test for moments, in VASP, 4 runs (186 to 192 atoms): 1,002 to 2,542 s each on 32 vCPUs (AMD EPYC, Intel Xeon).", "PBEsol relaxation, in VASP, 4 runs (186 to 192 atoms): 1,945 to 3,486 s each on 32 vCPUs (AMD EPYC).", "r²SCAN single point with optical matrix elements, in VASP, 6 runs (186 to 192 atoms): 2,034 to 4,161 s each on 32 vCPUs (AMD EPYC, Intel Xeon).", "PBEsol single point with optical matrix elements, in VASP, 6 runs (186 to 192 atoms): 1,201 to 2,026 s each on 32 vCPUs (AMD EPYC, Intel Xeon).", "LDA single point with optical matrix elements, in VASP, 6 runs (186 to 192 atoms): 1,294 to 3,193 s each on 32 vCPUs (AMD EPYC, Intel Xeon)."]}